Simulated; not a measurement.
{"formula": "YPd2Sb", "space_group": "Fm-3m", "property": "Raman spectrum", "method": {"name": "harmonic modes at Γ, from force constants by perturbation theory in r²SCAN", "program": "The DFT code, with our own scripts for the modes and their symmetries", "known_error": "In our tests on 8 metals, half of 23 measured Raman lines were met within 2.1%, but three were 13 to 15% off."}, "notes": ["The lines' areas aren't calculated.", "The k-points can move a metal's low modes far: in our tests a denser mesh raised one by half in one metal, and made a large imaginary one real in another.", "The values leave out spin–orbit coupling."], "caution": "Some of these results are doubtful; see the notes after them.", "structure": {"cell": {"a": 6.773}, "sites": [["Y", "4a", 0, 0, 0], ["Pd", "8c", 0.25, 0.25, 0.25], ["Sb", "4b", 0.5, 0.5, 0.5]], "relaxed_in": "r²SCAN", "starting_structure": "a calculated one from the Materials Cloud three-dimensional crystals database, as copied in the data set Massive Atomic Diversity"}, "values": {"lines_allowed_by_symmetry": 1, "strongest_line_cm-1": 69, "strongest_line_percent_of_area": null, "strongest_line_efficiency_1e-9_per_cm_per_sr": null, "total_efficiency_1e-9_per_cm_per_sr": null, "lines": [{"frequency_cm-1": 69, "symmetry": "T2g", "kinetic_energy_and_motion": "Pd 100%"}], "optical_modes_by_where_symmetry_allows_them": {"Raman": "T2g", "infrared": "2T1u"}}, "ground_state": {"method": "r²SCAN", "program": "dft", "energy_above_hull_meV_per_atom": 120, "magnetic_order": "none"}, "notes_on_the_results": {"notes": ["In r²SCAN the crystal has no gap, so any laser would be in resonance.", "Its harmonic spectrum, by frozen waves, has a mode of 42i cm⁻¹ at X, so the crystal may distort at 0 K, and all of this is for the undistorted structure."]}, "run_times": {"this_property": ["r²SCAN DFPT Γ-point phonons with their ground state (4 atoms, 14×14×14 k-mesh): 2.0 min on 16 vCPUs (AMD EPYC)."]}}